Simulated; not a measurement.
{"formula": "Ti6NbSb", "space_group": "Amm2", "property": "electric field gradients and quadrupole couplings", "method": {"name": "r²SCAN", "program": "dft", "known_error": "In our tests on 74 crystals, none a known magnet or with a U, 83 quadrupole couplings lay typically 10% from the measured ones, but small ones can be far off, and in four salts with nearly degenerate d orbitals Fe's Mössbauer splittings were mostly 1.6 to 3 times too large."}, "notes": ["The gradients are for atoms at rest. Vzz is the tensor's principal value of largest size. A coupling is the size of eQVzz/h, for the isotope's tabulated quadrupole moment Q (Stone, IAEA, INDC(NDS)-0833, 2021). A site's number counts its element's sites in the structure's order.", "Spin–orbit coupling is left out, which can move the gradients at and beside Sb. In our tests it moved some heavy elements' by next to nothing, and Bi's in Bi₂Se₃ by over half.", "The remaining notes are on the crystal's structure and ground state.", "r²SCAN can give a metal moments that are too large, or that the real one lacks, and can choose the wrong order."], "caution": "Some of these results are doubtful; see the notes after them.", "values": {"sites": {"Ti1": {"Vzz_1e21_V_per_m2": -2.81, "asymmetry": 0.42, "isotope": "49Ti", "quadrupole_coupling_size_MHz": 16.8, "highest_NQR_line_MHz": 3.53}, "Ti2": {"Vzz_1e21_V_per_m2": 6.9, "asymmetry": 0.25, "isotope": "49Ti", "quadrupole_coupling_size_MHz": 41.2, "highest_NQR_line_MHz": 8.78}, "Ti3": {"Vzz_1e21_V_per_m2": -3.59, "asymmetry": 0.92, "isotope": "49Ti", "quadrupole_coupling_size_MHz": 21.4, "highest_NQR_line_MHz": 4.17}, "Ti4": {"Vzz_1e21_V_per_m2": 3.73, "asymmetry": 0.09, "isotope": "49Ti", "quadrupole_coupling_size_MHz": 22.3, "highest_NQR_line_MHz": 4.77}, "Nb": {"Vzz_1e21_V_per_m2": 4.7, "asymmetry": 0.93, "isotope": "93Nb", "quadrupole_coupling_size_MHz": 36.3, "highest_NQR_line_MHz": 5.61}, "Sb": {"Vzz_1e21_V_per_m2": 3.6, "asymmetry": 0.58, "Vzz_axis": "at 60° to its shortest bond (to Ti)", "isotope": "121Sb", "quadrupole_coupling_size_MHz": 47.3, "highest_NQR_line_MHz": 13.4}}}, "structure": {"cell": {"a": 4.508, "b": 6.71, "c": 9.391}, "sites": [["Ti", "2a", 0, 0, 0], ["Ti", "2b", 0.5, 0, 0.2249], ["Ti", "4d", 0, 0.2275, 0.245], ["Ti", "4e", 0.5, 0.241, 0.483], ["Nb", "2a", 0, 0, 0.4921], ["Sb", "2b", 0.5, 0, 0.7365]], "relaxed_in": "r²SCAN", "starting_structure": "a calculated one from the Alexandria database"}, "ground_state": {"method": "r²SCAN", "program": "dft", "energy_above_hull_meV_per_atom": 43, "magnetic_order": "antiferromagnetic"}, "notes_on_the_results": {"notes": ["By Löwdin's projections, Sb's p orbital along the axis of Vzz holds 1.27 electrons, and the two across it 1.31 each on average. These counts move charge from anions to cations, so they compare only between sites with like neighbours, and to about 0.03 electron. In our tests an imbalance of under 0.2 electron followed the gradient poorly.", "At Ti1, Ti2, Ti3, Ti4 and Nb, a coarser mesh of k-points may change the gradient by up to a quarter, or by 0.04 × 10²¹ V/m² where it is small.", "The gradients are those of the magnetic state, whose order, uneven filling of the orbitals or slight distortion can give a site a gradient or an asymmetry that the structure's symmetry forbids. Where it makes a site's atoms differ, the largest is given. Vzz runs from −3.59 to −3.23 at Ti3. An NQR line leaves out the hyperfine field of that order, which would split it.", "Where the asymmetry is near 1, Vzz's sign and axis say little.", "The remaining notes are on the crystal's structure and ground state.", "In its magnetic order, a distortion strains the crystal by up to 0.2% and shifts atoms by up to 0.02 Å, which is averaged out in the structure that is given."]}, "run_times": {"this_property": ["r²SCAN single point with electric field gradients, 2 runs (16 atoms, spin-polarised): 3.9 min (324 k-points) and 7.2 min (616 k-points) on 16 vCPUs (AMD EPYC).", "r²SCAN single point (16 atoms, 336 k-points, spin-polarised): 4.5 min on 16 vCPUs (AMD EPYC).", "Together these used 4.1 vCPU-hours."]}}